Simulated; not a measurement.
{"formula": "Cu2ZnGeS4", "space_group": "I-4", "property": "relaxed structure and ground state", "method": {"name": "rev-vdW-DF2", "program": "VASP 6.6.1", "in_general": "The crystal is relaxed with density functional theory in VASP, a plane-wave PAW code, using rev-vdW-DF2, a nonlocal van der Waals functional, with spin. DFT starts from a learned potential's guess (PET-MAD or PET-OMat) where that lies near the starting structure, and from the starting structure too where the guess goes far. A few collinear magnetic orders are tried wherever a moment survives, and the relaxation keeps the starting symmetry unless such an order lowers it. All this is at 0 K, for perfectly ordered crystals, without zero-point energy, spin–orbit coupling or a Hubbard U. VASP gives the energies, forces and stresses, and our own optimiser moves the atoms and the cell, with the stress corrected for the finite cutoff."}, "values": {"volume_Å3_per_atom": 18.8, "density_g_per_cm3": 4.34, "formation_energy_eV_per_atom": -0.498, "band_gap_eV": 0.52, "least_direct_gap_eV": 0.52, "magnetic_order": "none"}, "structure": {"cell": {"a": 5.332, "c": 10.581}, "sites": [["Cu", "2a", 0, 0, 0], ["Cu", "2c", 0, 0.5, 0.25], ["Zn", "2b", 0, 0, 0.5], ["Ge", "2d", 0, 0.5, 0.75], ["S", "8g", 0.2436, 0.2482, 0.8734]], "relaxed_in": "rev-vdW-DF2", "starting_structure": "a calculated one from the Materials Cloud three-dimensional crystals database, as copied in the data set Massive Atomic Diversity", "before_relaxation": {"space_group": "I-4", "cell": {"a": 5.267, "c": 10.484}, "sites": [["Cu", "2a", 0, 0, 0], ["Cu", "2c", 0, 0.5, 0.25], ["Zn", "2b", 0, 0, 0.5], ["Ge", "2d", 0, 0.5, 0.75], ["S", "8g", 0.2442, 0.2461, 0.8736]]}}, "notes_on_the_results": {"notes": ["Relaxed Cu₂ZnGeS₄: space group I-4, 8 atoms in the primitive cell, 18.80 Å³ per atom, 4.34 g/cm³", "Neighbours: Cu1 has 4 S at 2.29 Å [CuS₄ tetrahedron]. Cu2 has 4 S at 2.31 Å [CuS₄ tetrahedron]. Zn has 4 S at 2.34 Å [ZnS₄ tetrahedron]. Ge has 4 S at 2.28 Å [GeS₄ tetrahedron]. S has 1 Ge at 2.28 Å, 2 Cu at 2.29 and 2.31 Å and 1 Zn at 2.34 Å. The shortest Cu–Cu distance is 3.76 Å, Cu–Zn 3.76 Å, Cu–Ge 3.76 Å and Zn–Ge 3.76 Å.", "Formation energy: −0.498 eV per atom, from fcc Cu (space group Fm-3m), hcp Zn (space group P6_3/mmc), Ge (space group Fd-3m) and orthorhombic S₈ (space group Fddd).", "Magnetism: no moments survive from a start with parallel spins.", "Band gap (rev-vdW-DF2): 0.52 eV, direct, at Γ."]}, "run_times": {"this_calculation": ["VASP, rev-vdW-DF2 single point, 2 runs (8 atoms): 37 s (32 k-points, spin-polarised, light settings) and 43 s (128 k-points) on 16 vCPUs (Intel Xeon).", "The learned potential PET-OMat, finite-difference Hessian to precondition DFT's relaxation (8 atoms): 10 s on 4 vCPUs (AMD EPYC).", "VASP, rev-vdW-DF2 relaxation (8 atoms, 75 k-points, 3 steps): 2.0 min on 16 vCPUs (Intel Xeon).", "VASP, rev-vdW-DF2 single point with band energies (8 atoms, 128 k-points, bands at 129 k-points): 76 s on 16 vCPUs (Intel Xeon).", "Together these used 74 vCPU-minutes."]}}